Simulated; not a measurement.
{"formula": "CoHPO4·H2O", "space_group": "R-3", "property": "effective masses", "method": {"name": "r²SCAN+U without spin–orbit coupling or phonons, as the bare bands' conductivity masses, averaged over each edge's carriers at 300 K", "program": "The DFT code and BoltzTraP2 26.3.1"}, "notes": ["A carrier's mass is the harmonic mean over directions.", "The distance to the next band is the least at one k-point, among the states within 0.1 eV of the edge.", "The masses are averaged over magnetic domains.", "A density-of-states mass is that of one band with both spins which would hold as many carriers.", "The moments are held in their order, which a real crystal may have lost at 300 K. Another order, even of nearly the same energy, can halve or double a heavy mass.", "Values are capped at 50 mₑ. A heavier mass is only rough, and the interpolation's noise can make it far too light.", "These masses can depend strongly on the U, and with the same U two codes differed by a quarter in one of our tests. Real carriers in such a crystal may hop as small polarons, which are left out.", "Coordinates of k are in the reciprocal axes of the conventional cell.", "The remaining notes are on the crystal's structure and ground state.", "In our tests on oxides, the gap in r²SCAN with a U missed measured ones by 0.5 eV on average, and was about as often too wide as too narrow.", "r²SCAN+U can choose the wrong magnetic order, or give one to a crystal that really has none."], "caution": "Some of these results are doubtful; see the notes after them.", "values": {"electron_mass_mₑ": "over 50", "electron_masses_by_direction_mₑ": {"in the ab plane": "over 50", "along c": "over 50"}, "electron_density_of_states_mass_mₑ": 21, "effective_density_of_conduction_states_at_300_K_per_cm3": 2.4e+21, "conduction_bottom_at": "zone-boundary point k = (0, 1, 0.5)", "distance_to_the_next_conduction_band_of_its_spin_eV": 0.0, "distance_to_the_conduction_bottom_of_the_other_spin_eV": 0.06, "hole_mass_mₑ": 13, "hole_masses_by_direction_mₑ": {"in the ab plane": 21, "along c": 7.3}, "hole_density_of_states_mass_mₑ": 9.5, "effective_density_of_valence_states_at_300_K_per_cm3": 7.3e+20, "valence_top_at": "zone-boundary point k = (0.5, 0.5, 0)", "distance_to_the_next_valence_band_of_its_spin_eV": 0.0, "distance_to_the_valence_top_of_the_other_spin_eV": 0.01}, "structure": {"cell": {"a": 15.901, "c": 7.727}, "sites": [["Co", "18f", 0.0127, 0.2714, 0.188], ["H", "18f", 0.041, 0.8676, 0.3424], ["H", "18f", 0.0423, 0.8863, 1.006], ["H", "18f", 0.0374, 0.9038, 0.8131], ["P", "18f", 0.0682, 0.4937, 0.2449], ["O", "18f", 0.0001, 0.8576, 0.9056], ["O", "18f", 0.0043, 0.3861, 0.2911], ["O", "18f", 0.0246, 0.5543, 0.3092], ["O", "18f", 0.0308, 0.1646, 0.6803], ["O", "18f", 0.0837, 0.2416, 0.3856]], "relaxed_in": "r²SCAN+U (U = 2.3 eV on Co)", "starting_structure": "a measured one from the Crystallography Open Database"}, "ground_state": {"method": "r²SCAN+U", "program": "dft", "energy_above_hull_meV_per_atom": 0, "magnetic_order": "ferrimagnetic", "kind_of_order_is_decided_in_this_method": false}, "notes_on_the_results": {"notes": ["The conduction band comes within 0.02 eV of its bottom at a point near k = (0.17, 0.42, 0.14) too.", "Electrons, whose edge lies at the zone-boundary point k = (0, 1, 0.5): 290 mₑ in the ab plane and 160 along c, with a harmonic mean of 230. Their band comes within 0.02 eV of that edge at a point near k = (0.17, 0.42, 0.14), where the gap counts as direct. Their density-of-states mass, that of one band with both spins which would hold as many carriers as all their valleys do, is 20.7 mₑ. At the edge's own wavevector, the next band of its spin lies 0.05 eV higher. Among the states within 0.1 eV of the edge, that vertical distance falls to zero. The other spin's edge lies about 0.06 eV higher.", "The valence band comes within 0.02 eV of its top at a point near k = (0.17, 0.42, 0.14) too.", "A check of the slopes at some points suggests that the interpolation makes the electrons about 8% too heavy.", "The remaining notes are on the crystal's structure and ground state.", "The magnetic order is undecided, since the lowest states are too close to rank with confidence.", "The gap depends on the order: in r²SCAN+U and on the same k-points, another state, with opposed spins and no net moment, has a gap that is 0.09 eV wider."], "on_the_method": {"known_error": "We have no test on magnets or on bands as narrow as its electrons' and holes', whose masses depend strongly on the functional and the U, and whose real carriers often hop as small polarons."}}, "run_times": {"this_property": ["r²SCAN+U single point with band energies, 8 runs (60 atoms, 108 k-points, spin-polarised): from 94 s (bands at 2 k-points) to 3.8 min (bands at 160 k-points) on 16 vCPUs (AMD EPYC), summing to 24 min.", "BoltzTraP2, band interpolation and Boltzmann transport (60 atoms, 20 bands, 324 irreducible k-points): 8 s on 4 vCPUs (AMD EPYC).", "Together these used 6.5 vCPU-hours."]}}